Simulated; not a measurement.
{"formula": "CaCuSn", "space_group": "Imm2", "property": "pair of antisites", "of": {"defect": "Cu and Sn on each other's sites", "charge": 0}, "method": {"name": "r²SCAN supercell, relaxed in a fixed cell", "program": "dft", "known_error": "It wasn't checked against measurement; in our tests larger cells changed it by up to 0.52 eV, and may change it by more where the two atoms aren't neighbours or leave their sites."}, "notes": ["Two nearby atoms of unlike elements, from among Ca, Cu and Sn, were exchanged in a supercell of 72 atoms that repeats every 12.0 Å, and all atoms were relaxed in the fixed cell.", "An element's sites are numbered in the order in which the structure lists them.", "The values leave out spin–orbit coupling."], "values": {"energy_to_exchange_two_nearby_atoms_eV": 1.18}, "structure": {"cell": {"a": 4.574, "b": 22.106, "c": 7.88}, "sites": [["Ca", "2a", 0, 0, 0], ["Ca", "2b", 0, 0.5, 0.0847], ["Ca", "4d", 0, 0.165, 0.083], ["Ca", "4d", 0, 0.3306, 0.0032], ["Cu", "4d", 0, 0.0725, 0.3789], ["Cu", "4d", 0, 0.2301, 0.71], ["Cu", "4d", 0, 0.3958, 0.3775], ["Sn", "4d", 0, 0.0998, 0.7064], ["Sn", "4d", 0, 0.2667, 0.381], ["Sn", "4d", 0, 0.4323, 0.7079]], "relaxed_in": "r²SCAN", "starting_structure": "a calculated one from the Materials Project"}, "ground_state": {"method": "r²SCAN", "program": "dft", "energy_above_hull_meV_per_atom": 4, "magnetic_order": "none"}, "notes_on_the_results": {"notes": ["The cheapest pair that stays exchanged is Cu1–Sn1 (2.65 Å), whose exchange takes 1.18 eV.", "The mean distance to the atoms that were nearest to each site goes from 2.65 to 2.85 Å with Sn on Cu1's site (1 Cu and 2 Sn, which end at 2.67 to 2.94 Å) and from 2.71 to 2.62 Å with Cu on Sn1's site (1 Sn and 3 Cu, which end at 2.52 to 2.78 Å).", "A learned potential (PET-OMat) gave DFT its first guesses, and found no other low minimum by pushing the atoms around this pair, leaving aside any in which it goes back. Also relaxed: Cu1–Sn3 (2.66 Å), 0.01 eV higher; Cu3–Sn1 (2.66 Å), 0.04 eV higher; Cu3–Sn3 (2.73 Å), 0.04 eV higher; Cu2–Sn2 (2.66 Å), 0.06 eV higher; Cu2–Sn2 (2.72 Å), 0.08 eV higher; Cu2–Sn1 (2.88 Å), 0.57 eV higher; Cu3–Sn2 (2.85 Å), 0.66 eV higher; Cu1–Sn2 (4.29 Å), 0.70 eV higher; Cu2–Sn3 (4.47 Å), 0.79 eV higher; Ca1–Cu3 (7.30 Å) from its first guess, 2.13 eV higher; Ca2–Cu1 (6.85 Å) from its first guess, 2.15 eV higher; another Ca2–Cu1 (6.85 Å), 2.15 eV higher; and 12 more. Part of that comparison is only on the relaxation's coarser k-points. Ca4–Cu2 (3.11 Å), Ca3–Cu2 (3.41 Å), Ca2–Cu1 (3.23 Å), Ca3–Cu3 (3.11 Å), Ca1–Cu3 (3.39 Å), Ca4–Cu2 (3.21 Å) and Ca2–Cu3 (3.26 Å) don't count, since on relaxing one of the two atoms goes back to its own site. Further pairs were relaxed only with that potential, which puts Ca1–Cu1 (3.39 Å), Ca4–Sn1 (3.19 Å), Ca3–Sn2 (3.17 Å) and 17 more higher, though it can misrank them."]}, "run_times": {"this_property": ["The learned potential PET-OMat, relaxations of a supercell with an antisite pair, 2 runs (72 atoms): 59 s (9 defect positions) and 96 s (37 defect positions) on 16 vCPUs.", "r²SCAN relaxation in a fixed cell, 34 runs (72 atoms, 18 k-points): from 2.5 min (5 steps) to 20 min (17 steps) on 16 vCPUs (Intel Xeon), summing to 3.9 h.", "r²SCAN single point, 80 runs: from 2.8 min (18 atoms, 400 k-points) to 16 min (72 atoms, 100 k-points) on 16 vCPUs, summing to 9.1 h.", "r²SCAN single point (18 atoms, 72 k-points): 93 s on 4 vCPUs (Intel Xeon).", "Together these used 209 vCPU-hours.", "Its runs, timed or not, include those on the perfect crystal."]}}